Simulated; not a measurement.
{"series": "A film of a wurtzite-type crystal (0001), 8 cation planes thick, at the polar bulk's lattice, between Ru(0001) electrodes, with 2/3 N added for each outermost cation at the top face", "what_changes": "the film", "about": "These values are gathered from the members' own records, and the series may have further members that aren't given here. A pair of members is compared in the methods that have both. The methods disagree on it if two put it in opposite orders, each by more than any stated margin, and it's otherwise too close to tell if one is within that margin. Signs are counted likewise. A percentage is null where the mean size is within the margin. Agreement between methods doesn't show that they're right.", "quantities": [{"quantity": "the electron barrier at the top electrode, with the polarisation pointing towards it, with HSE06's band edges, in eV", "methods_and_checks": ["Each is a shorted, periodic stack at 0 K, relaxed in r²SCAN+rVV10 in VASP from one domain, with interfaces that the learned potential PET-MAD proposed. The other methods are single points on that structure. The electrodes are strained onto the film, by amounts and in cells that can differ between members. An alloy is one ordered arrangement. A stack with an electrode of pure Fe, Co or Ni has collinear spin, and any other has no spin, even if it's magnetic. A barrier is the distance from the Fermi level to the film's band edge, extrapolated to its outermost cations along the straight line of the electrostatic potential at its middle's atoms, whose slope is the field. In a polar (001) fluorite that line is fitted with a tail from each face, which falls to 31% a plane, so its field is the one that the middle would have without the faces' distortions. The values with HSE06's edges are r²SCAN+rVV10's, moved by HSE06's shift of the edge in the film's bulk, so for one bulk their changes are r²SCAN+rVV10's own. These ideal interfaces miss our marks against measured ones, which are rough, oxidised and full of defects. Our 52 barriers with HSE06's edges are a mean of 0.6 eV (28%) off, counting three that we couldn't calculate as wholly wrong, and their changes between electrodes 0.47 eV (94%), with 71% of signs right. In GaN the Fermi level always came out too near the valence band, by up to 1.2 eV. In our own tests, HSE06 in the whole stack differed from its edges alone by a mean of 0.15 eV, and by up to 0.7 (25%). An electrode twice as thick moved two stacks' barriers by up to 0.07 eV (3%), and Quantum ESPRESSO matched VASP's PBEsol barriers to a mean of 0.01 eV (under 1%). Faces of nearly the same energy can have very different barriers, and the search can miss a lower one. Between HfO₂, Hf₀.₅Zr₀.₅O₂ and ZrO₂ on one electrode, beyond the usual shift between those films, 30% of the barriers differed by over 0.25 eV (14% of their mean), and the worst by 2.5 eV, which can reverse the change on switching. So such a difference may come from the face that was found, and not from the film or electrode."], "members": [{"member": "AlN", "note": "Its cell has 25 Å², with an electrode strained by up to 1%. It has doubts on the k-mesh.", "HSE06's edges on r²SCAN+rVV10's line-up": 3.1}, {"member": "Al₀.₆₇Sc₀.₃₃N", "note": "Its cell has 83 Å², with an electrode strained by up to 1%.", "HSE06's edges on r²SCAN+rVV10's line-up": 2.44}]}, {"quantity": "the electron barrier at the top electrode, with the polarisation pointing towards it, in eV", "methods_and_checks": ["Each is a shorted, periodic stack at 0 K, relaxed in r²SCAN+rVV10 in VASP from one domain, with interfaces that the learned potential PET-MAD proposed. The other methods are single points on that structure. The electrodes are strained onto the film, by amounts and in cells that can differ between members. An alloy is one ordered arrangement. A stack with an electrode of pure Fe, Co or Ni has collinear spin, and any other has no spin, even if it's magnetic. A barrier is the distance from the Fermi level to the film's band edge, extrapolated to its outermost cations along the straight line of the electrostatic potential at its middle's atoms, whose slope is the field. In a polar (001) fluorite that line is fitted with a tail from each face, which falls to 31% a plane, so its field is the one that the middle would have without the faces' distortions. These ideal interfaces miss our marks against measured ones, which are rough, oxidised and full of defects. Our 52 barriers with HSE06's edges are a mean of 0.6 eV (28%) off, counting three that we couldn't calculate as wholly wrong, and their changes between electrodes 0.47 eV (94%), with 71% of signs right. In GaN the Fermi level always came out too near the valence band, by up to 1.2 eV. In our own tests, HSE06 in the whole stack differed from its edges alone by a mean of 0.15 eV, and by up to 0.7 (25%). An electrode twice as thick moved two stacks' barriers by up to 0.07 eV (3%), and Quantum ESPRESSO matched VASP's PBEsol barriers to a mean of 0.01 eV (under 1%). Faces of nearly the same energy can have very different barriers, and the search can miss a lower one. Between HfO₂, Hf₀.₅Zr₀.₅O₂ and ZrO₂ on one electrode, beyond the usual shift between those films, 30% of the barriers differed by over 0.25 eV (14% of their mean), and the worst by 2.5 eV, which can reverse the change on switching. So such a difference may come from the face that was found, and not from the film or electrode."], "members": [{"member": "AlN", "note": "Its cell has 25 Å², with an electrode strained by up to 1%. It has doubts on the k-mesh.", "r²SCAN+rVV10": 3.01, "PBEsol": 2.54, "LDA": 2.63, "RPBE": 2.61, "TASK": 3.84}, {"member": "Al₀.₆₇Sc₀.₃₃N", "note": "Its cell has 83 Å², with an electrode strained by up to 1%.", "r²SCAN+rVV10": 2.1, "PBEsol": 1.79, "LDA": 1.74, "RPBE": 1.89, "TASK": 2.55}], "agreement": {"margin": 0.05, "all methods": {"on_each_member's_sign": {"agree": 2, "disagree": 0}, "on_each_pair's_order": {"agree": 1, "disagree": 0}}, "PBEsol against r²SCAN+rVV10": {"on_each_member's_sign": {"agree": 2, "disagree": 0}, "on_each_pair's_order": {"agree": 1, "disagree": 0}, "mean_absolute_difference_as_percent_of_the_mean_size": 15.3, "mean_absolute_difference_in_changes_between_members_as_percent_of_their_mean_size": 17.6}, "LDA against r²SCAN+rVV10": {"on_each_member's_sign": {"agree": 2, "disagree": 0}, "on_each_pair's_order": {"agree": 1, "disagree": 0}, "mean_difference": -0.37, "mean_absolute_difference_as_percent_of_the_mean_size": 14.5, "mean_absolute_difference_in_changes_between_members_as_percent_of_their_mean_size": 2.2}, "RPBE against r²SCAN+rVV10": {"on_each_member's_sign": {"agree": 2, "disagree": 0}, "on_each_pair's_order": {"agree": 1, "disagree": 0}, "mean_difference": -0.305, "mean_absolute_difference_as_percent_of_the_mean_size": 11.9, "mean_absolute_difference_in_changes_between_members_as_percent_of_their_mean_size": 20.9}, "TASK against r²SCAN+rVV10": {"on_each_member's_sign": {"agree": 2, "disagree": 0}, "on_each_pair's_order": {"agree": 1, "disagree": 0}, "mean_difference": 0.64, "mean_absolute_difference_as_percent_of_the_mean_size": 25.0, "mean_absolute_difference_in_changes_between_members_as_percent_of_their_mean_size": 41.8}}}, {"quantity": "the electron barrier at the top electrode, with the polarisation pointing away from it, with HSE06's band edges, in eV", "methods_and_checks": ["Each is a shorted, periodic stack at 0 K, relaxed in r²SCAN+rVV10 in VASP from one domain, with interfaces that the learned potential PET-MAD proposed. The other methods are single points on that structure. The electrodes are strained onto the film, by amounts and in cells that can differ between members. An alloy is one ordered arrangement. A stack with an electrode of pure Fe, Co or Ni has collinear spin, and any other has no spin, even if it's magnetic. A barrier is the distance from the Fermi level to the film's band edge, extrapolated to its outermost cations along the straight line of the electrostatic potential at its middle's atoms, whose slope is the field. In a polar (001) fluorite that line is fitted with a tail from each face, which falls to 31% a plane, so its field is the one that the middle would have without the faces' distortions. The values with HSE06's edges are r²SCAN+rVV10's, moved by HSE06's shift of the edge in the film's bulk, so for one bulk their changes are r²SCAN+rVV10's own. These ideal interfaces miss our marks against measured ones, which are rough, oxidised and full of defects. Our 52 barriers with HSE06's edges are a mean of 0.6 eV (28%) off, counting three that we couldn't calculate as wholly wrong, and their changes between electrodes 0.47 eV (94%), with 71% of signs right. In GaN the Fermi level always came out too near the valence band, by up to 1.2 eV. In our own tests, HSE06 in the whole stack differed from its edges alone by a mean of 0.15 eV, and by up to 0.7 (25%). An electrode twice as thick moved two stacks' barriers by up to 0.07 eV (3%), and Quantum ESPRESSO matched VASP's PBEsol barriers to a mean of 0.01 eV (under 1%). Faces of nearly the same energy can have very different barriers, and the search can miss a lower one. Between HfO₂, Hf₀.₅Zr₀.₅O₂ and ZrO₂ on one electrode, beyond the usual shift between those films, 30% of the barriers differed by over 0.25 eV (14% of their mean), and the worst by 2.5 eV, which can reverse the change on switching. So such a difference may come from the face that was found, and not from the film or electrode."], "members": [{"member": "AlN", "note": "Its cell has 25 Å², with an electrode strained by up to 1%. It has doubts on the k-mesh.", "HSE06's edges on r²SCAN+rVV10's line-up": 1.92}, {"member": "Al₀.₆₇Sc₀.₃₃N", "note": "Its cell has 83 Å², with an electrode strained by up to 1%.", "HSE06's edges on r²SCAN+rVV10's line-up": 2.76}]}, {"quantity": "the electron barrier at the top electrode, with the polarisation pointing away from it, in eV", "methods_and_checks": ["Each is a shorted, periodic stack at 0 K, relaxed in r²SCAN+rVV10 in VASP from one domain, with interfaces that the learned potential PET-MAD proposed. The other methods are single points on that structure. The electrodes are strained onto the film, by amounts and in cells that can differ between members. An alloy is one ordered arrangement. A stack with an electrode of pure Fe, Co or Ni has collinear spin, and any other has no spin, even if it's magnetic. A barrier is the distance from the Fermi level to the film's band edge, extrapolated to its outermost cations along the straight line of the electrostatic potential at its middle's atoms, whose slope is the field. In a polar (001) fluorite that line is fitted with a tail from each face, which falls to 31% a plane, so its field is the one that the middle would have without the faces' distortions. These ideal interfaces miss our marks against measured ones, which are rough, oxidised and full of defects. Our 52 barriers with HSE06's edges are a mean of 0.6 eV (28%) off, counting three that we couldn't calculate as wholly wrong, and their changes between electrodes 0.47 eV (94%), with 71% of signs right. In GaN the Fermi level always came out too near the valence band, by up to 1.2 eV. In our own tests, HSE06 in the whole stack differed from its edges alone by a mean of 0.15 eV, and by up to 0.7 (25%). An electrode twice as thick moved two stacks' barriers by up to 0.07 eV (3%), and Quantum ESPRESSO matched VASP's PBEsol barriers to a mean of 0.01 eV (under 1%). Faces of nearly the same energy can have very different barriers, and the search can miss a lower one. Between HfO₂, Hf₀.₅Zr₀.₅O₂ and ZrO₂ on one electrode, beyond the usual shift between those films, 30% of the barriers differed by over 0.25 eV (14% of their mean), and the worst by 2.5 eV, which can reverse the change on switching. So such a difference may come from the face that was found, and not from the film or electrode."], "members": [{"member": "AlN", "note": "Its cell has 25 Å², with an electrode strained by up to 1%. It has doubts on the k-mesh.", "r²SCAN+rVV10": 1.83, "PBEsol": 1.38, "LDA": 1.49, "RPBE": 1.46, "TASK": 2.57}, {"member": "Al₀.₆₇Sc₀.₃₃N", "note": "Its cell has 83 Å², with an electrode strained by up to 1%.", "r²SCAN+rVV10": 2.42, "PBEsol": 2.03, "LDA": 1.99, "RPBE": 2.16, "TASK": 2.94}], "agreement": {"margin": 0.05, "all methods": {"on_each_member's_sign": {"agree": 2, "disagree": 0}, "on_each_pair's_order": {"agree": 1, "disagree": 0}}, "PBEsol against r²SCAN+rVV10": {"on_each_member's_sign": {"agree": 2, "disagree": 0}, "on_each_pair's_order": {"agree": 1, "disagree": 0}, "mean_difference": -0.42, "mean_absolute_difference_as_percent_of_the_mean_size": 19.8, "mean_absolute_difference_in_changes_between_members_as_percent_of_their_mean_size": 10.2}, "LDA against r²SCAN+rVV10": {"on_each_member's_sign": {"agree": 2, "disagree": 0}, "on_each_pair's_order": {"agree": 1, "disagree": 0}, "mean_difference": -0.385, "mean_absolute_difference_as_percent_of_the_mean_size": 18.1, "mean_absolute_difference_in_changes_between_members_as_percent_of_their_mean_size": 15.3}, "RPBE against r²SCAN+rVV10": {"on_each_member's_sign": {"agree": 2, "disagree": 0}, "on_each_pair's_order": {"agree": 1, "disagree": 0}, "mean_difference": -0.315, "mean_absolute_difference_as_percent_of_the_mean_size": 14.8, "mean_absolute_difference_in_changes_between_members_as_percent_of_their_mean_size": 18.6}, "TASK against r²SCAN+rVV10": {"on_each_member's_sign": {"agree": 2, "disagree": 0}, "on_each_pair's_order": {"agree": 1, "disagree": 0}, "mean_difference": 0.63, "mean_absolute_difference_as_percent_of_the_mean_size": 29.6, "mean_absolute_difference_in_changes_between_members_as_percent_of_their_mean_size": 37.3}}}, {"quantity": "the upward polarisation in the film's middle, as a share of the bulk's at the same strain, after relaxing from the upward state", "methods_and_checks": ["Each is a shorted, periodic stack at 0 K, relaxed in r²SCAN+rVV10 in VASP from one domain, with interfaces that the learned potential PET-MAD proposed. The other methods are single points on that structure. The electrodes are strained onto the film, by amounts and in cells that can differ between members. An alloy is one ordered arrangement. A stack with an electrode of pure Fe, Co or Ni has collinear spin, and any other has no spin, even if it's magnetic. The barriers' changes on switching also miss our mark. Eight are a mean of 0.7 eV (130%) from measured ones, which is worse than guessing no change. SrRuO₃'s screening length on BaTiO₃ is 2.1 and 3.4 times two measured ones. An electrode twice as thick moved two stacks' changes by 0.05 eV (14 and 10%). Faces of nearly the same energy can have very different barriers, and the search can miss a lower one. Between HfO₂, Hf₀.₅Zr₀.₅O₂ and ZrO₂ on one electrode, beyond the usual shift between those films, 30% of the barriers differed by over 0.25 eV (14% of their mean), and the worst by 2.5 eV, which can reverse the change on switching. So such a difference may come from the face that was found, and not from the film or electrode."], "members": [{"member": "AlN", "note": "Its cell has 25 Å², with an electrode strained by up to 1%. It has doubts on the k-mesh.", "r²SCAN+rVV10": 1.0}, {"member": "Al₀.₆₇Sc₀.₃₃N", "note": "Its cell has 83 Å², with an electrode strained by up to 1%.", "r²SCAN+rVV10": 1.03}]}, {"quantity": "the downward polarisation in the film's middle, as a share of the bulk's at the same strain, after relaxing from the downward state", "methods_and_checks": ["Each is a shorted, periodic stack at 0 K, relaxed in r²SCAN+rVV10 in VASP from one domain, with interfaces that the learned potential PET-MAD proposed. The other methods are single points on that structure. The electrodes are strained onto the film, by amounts and in cells that can differ between members. An alloy is one ordered arrangement. A stack with an electrode of pure Fe, Co or Ni has collinear spin, and any other has no spin, even if it's magnetic. The barriers' changes on switching also miss our mark. Eight are a mean of 0.7 eV (130%) from measured ones, which is worse than guessing no change. SrRuO₃'s screening length on BaTiO₃ is 2.1 and 3.4 times two measured ones. An electrode twice as thick moved two stacks' changes by 0.05 eV (14 and 10%). Faces of nearly the same energy can have very different barriers, and the search can miss a lower one. Between HfO₂, Hf₀.₅Zr₀.₅O₂ and ZrO₂ on one electrode, beyond the usual shift between those films, 30% of the barriers differed by over 0.25 eV (14% of their mean), and the worst by 2.5 eV, which can reverse the change on switching. So such a difference may come from the face that was found, and not from the film or electrode."], "members": [{"member": "AlN", "note": "Its cell has 25 Å², with an electrode strained by up to 1%. It has doubts on the k-mesh.", "r²SCAN+rVV10": 1.03}, {"member": "Al₀.₆₇Sc₀.₃₃N", "note": "Its cell has 83 Å², with an electrode strained by up to 1%.", "r²SCAN+rVV10": 0.96}]}, {"quantity": "the top electrode's electron barrier with the polarisation pointing away from it, less that with it pointing towards it, in eV", "methods_and_checks": ["Each is a shorted, periodic stack at 0 K, relaxed in r²SCAN+rVV10 in VASP from one domain, with interfaces that the learned potential PET-MAD proposed. The other methods are single points on that structure. The electrodes are strained onto the film, by amounts and in cells that can differ between members. An alloy is one ordered arrangement. A stack with an electrode of pure Fe, Co or Ni has collinear spin, and any other has no spin, even if it's magnetic. A barrier is the distance from the Fermi level to the film's band edge, extrapolated to its outermost cations along the straight line of the electrostatic potential at its middle's atoms, whose slope is the field. In a polar (001) fluorite that line is fitted with a tail from each face, which falls to 31% a plane, so its field is the one that the middle would have without the faces' distortions. A cubic electrode on a perovskite starts from one registry in both polarities, and otherwise each polarity has its own lowest interfaces. A change in their bonding can outweigh the imperfect screening, and reverse the sign. The barriers' changes on switching also miss our mark. Eight are a mean of 0.7 eV (130%) from measured ones, which is worse than guessing no change. SrRuO₃'s screening length on BaTiO₃ is 2.1 and 3.4 times two measured ones. An electrode twice as thick moved two stacks' changes by 0.05 eV (14 and 10%). Faces of nearly the same energy can have very different barriers, and the search can miss a lower one. Between HfO₂, Hf₀.₅Zr₀.₅O₂ and ZrO₂ on one electrode, beyond the usual shift between those films, 30% of the barriers differed by over 0.25 eV (14% of their mean), and the worst by 2.5 eV, which can reverse the change on switching. So such a difference may come from the face that was found, and not from the film or electrode."], "members": [{"member": "AlN", "note": "Its cell has 25 Å², with an electrode strained by up to 1%. It has doubts on the k-mesh.", "r²SCAN+rVV10": -1.18, "PBEsol": -1.16, "LDA": -1.15, "RPBE": -1.15, "TASK": -1.27}, {"member": "Al₀.₆₇Sc₀.₃₃N", "note": "Its cell has 83 Å², with an electrode strained by up to 1%."}]}, {"quantity": "the top electrode's effective screening length, in Å", "methods_and_checks": ["Each is a shorted, periodic stack at 0 K, relaxed in r²SCAN+rVV10 in VASP from one domain, with interfaces that the learned potential PET-MAD proposed. The other methods are single points on that structure. The electrodes are strained onto the film, by amounts and in cells that can differ between members. An alloy is one ordered arrangement. A stack with an electrode of pure Fe, Co or Ni has collinear spin, and any other has no spin, even if it's magnetic. A barrier is the distance from the Fermi level to the film's band edge, extrapolated to its outermost cations along the straight line of the electrostatic potential at its middle's atoms, whose slope is the field. In a polar (001) fluorite that line is fitted with a tail from each face, which falls to 31% a plane, so its field is the one that the middle would have without the faces' distortions. The effective screening length is ε₀ times the barrier's change on switching, over the displacement field's. A cubic electrode on a perovskite starts from one registry in both polarities, and otherwise each polarity has its own lowest interfaces. A change in their bonding can outweigh the imperfect screening, and reverse the sign. The barriers' changes on switching also miss our mark. Eight are a mean of 0.7 eV (130%) from measured ones, which is worse than guessing no change. SrRuO₃'s screening length on BaTiO₃ is 2.1 and 3.4 times two measured ones. An electrode twice as thick moved two stacks' changes by 0.05 eV (14 and 10%). Faces of nearly the same energy can have very different barriers, and the search can miss a lower one. Between HfO₂, Hf₀.₅Zr₀.₅O₂ and ZrO₂ on one electrode, beyond the usual shift between those films, 30% of the barriers differed by over 0.25 eV (14% of their mean), and the worst by 2.5 eV, which can reverse the change on switching. So such a difference may come from the face that was found, and not from the film or electrode."], "members": [{"member": "AlN", "note": "Its cell has 25 Å², with an electrode strained by up to 1%. It has doubts on the k-mesh.", "r²SCAN+rVV10": -0.038}, {"member": "Al₀.₆₇Sc₀.₃₃N", "note": "Its cell has 83 Å², with an electrode strained by up to 1%."}]}, {"quantity": "the built-in voltage, as the top's electron barrier less the bottom's at no displacement field, in V", "methods_and_checks": ["Each is a shorted, periodic stack at 0 K, relaxed in r²SCAN+rVV10 in VASP from one domain, with interfaces that the learned potential PET-MAD proposed. The other methods are single points on that structure. The electrodes are strained onto the film, by amounts and in cells that can differ between members. An alloy is one ordered arrangement. A stack with an electrode of pure Fe, Co or Ni has collinear spin, and any other has no spin, even if it's magnetic. A barrier is the distance from the Fermi level to the film's band edge, extrapolated to its outermost cations along the straight line of the electrostatic potential at its middle's atoms, whose slope is the field. In a polar (001) fluorite that line is fitted with a tail from each face, which falls to 31% a plane, so its field is the one that the middle would have without the faces' distortions. The four built-in voltages that we checked against measurements were a mean of 1.3 V (about 190%) off, and two had the wrong sign. Faces of nearly the same energy can have very different barriers, and the search can miss a lower one. Between HfO₂, Hf₀.₅Zr₀.₅O₂ and ZrO₂ on one electrode, beyond the usual shift between those films, 30% of the barriers differed by over 0.25 eV (14% of their mean), and the worst by 2.5 eV, which can reverse the change on switching. So such a difference may come from the face that was found, and not from the film or electrode."], "members": [{"member": "AlN", "note": "Its cell has 25 Å², with an electrode strained by up to 1%. It has doubts on the k-mesh.", "r²SCAN+rVV10": -0.69, "PBEsol": -0.64, "LDA": -0.64, "RPBE": -0.65, "TASK": -0.73}, {"member": "Al₀.₆₇Sc₀.₃₃N", "note": "Its cell has 83 Å², with an electrode strained by up to 1%.", "r²SCAN+rVV10": 0.75, "PBEsol": 0.68, "LDA": 0.69, "RPBE": 0.69, "TASK": 0.82}], "agreement": {"margin": 0.05, "all methods": {"on_each_member's_sign": {"agree": 2, "disagree": 0}, "on_each_pair's_order": {"agree": 1, "disagree": 0}}, "PBEsol against r²SCAN+rVV10": {"on_each_member's_sign": {"agree": 2, "disagree": 0}, "on_each_pair's_order": {"agree": 1, "disagree": 0}, "mean_difference": -0.01, "mean_absolute_difference_as_percent_of_the_mean_size": 8.3, "mean_absolute_difference_in_changes_between_members_as_percent_of_their_mean_size": 8.3}, "LDA against r²SCAN+rVV10": {"on_each_member's_sign": {"agree": 2, "disagree": 0}, "on_each_pair's_order": {"agree": 1, "disagree": 0}, "mean_difference": -0.005, "mean_absolute_difference_as_percent_of_the_mean_size": 7.6, "mean_absolute_difference_in_changes_between_members_as_percent_of_their_mean_size": 7.6}, "RPBE against r²SCAN+rVV10": {"on_each_member's_sign": {"agree": 2, "disagree": 0}, "on_each_pair's_order": {"agree": 1, "disagree": 0}, "mean_difference": -0.01, "mean_absolute_difference_as_percent_of_the_mean_size": 6.9, "mean_absolute_difference_in_changes_between_members_as_percent_of_their_mean_size": 6.9}, "TASK against r²SCAN+rVV10": {"on_each_member's_sign": {"agree": 2, "disagree": 0}, "on_each_pair's_order": {"agree": 1, "disagree": 0}, "mean_difference": 0.015, "mean_absolute_difference_as_percent_of_the_mean_size": 7.6, "mean_absolute_difference_in_changes_between_members_as_percent_of_their_mean_size": 7.6}}}, {"quantity": "the energy polarised upwards less downwards, in J/m²", "methods_and_checks": ["Each is a shorted, periodic stack at 0 K, relaxed in r²SCAN+rVV10 in VASP from one domain, with interfaces that the learned potential PET-MAD proposed. The other methods are single points on that structure. The electrodes are strained onto the film, by amounts and in cells that can differ between members. An alloy is one ordered arrangement. A stack with an electrode of pure Fe, Co or Ni has collinear spin, and any other has no spin, even if it's magnetic. These energies have no measured values to be checked against. Faces of nearly the same energy can have very different barriers, and the search can miss a lower one. Between HfO₂, Hf₀.₅Zr₀.₅O₂ and ZrO₂ on one electrode, beyond the usual shift between those films, 30% of the barriers differed by over 0.25 eV (14% of their mean), and the worst by 2.5 eV, which can reverse the change on switching. So such a difference may come from the face that was found, and not from the film or electrode."], "members": [{"member": "AlN", "note": "Its cell has 25 Å², with an electrode strained by up to 1%. It has doubts on the k-mesh.", "r²SCAN+rVV10": -1.78, "PBEsol": -1.46, "LDA": -1.53, "RPBE": -1.36}, {"member": "Al₀.₆₇Sc₀.₃₃N", "note": "Its cell has 83 Å², with an electrode strained by up to 1%.", "r²SCAN+rVV10": -2.04, "PBEsol": -1.9, "LDA": -1.9, "RPBE": -1.84}], "agreement": {"margin": 0.03, "all methods": {"on_each_member's_sign": {"agree": 2, "disagree": 0}, "on_each_pair's_order": {"agree": 1, "disagree": 0}}, "PBEsol against r²SCAN+rVV10": {"on_each_member's_sign": {"agree": 2, "disagree": 0}, "on_each_pair's_order": {"agree": 1, "disagree": 0}, "mean_difference": 0.23, "mean_absolute_difference_as_percent_of_the_mean_size": 12.0, "mean_absolute_difference_in_changes_between_members_as_percent_of_their_mean_size": 69.2}, "LDA against r²SCAN+rVV10": {"on_each_member's_sign": {"agree": 2, "disagree": 0}, "on_each_pair's_order": {"agree": 1, "disagree": 0}, "mean_difference": 0.195, "mean_absolute_difference_as_percent_of_the_mean_size": 10.2, "mean_absolute_difference_in_changes_between_members_as_percent_of_their_mean_size": 42.3}, "RPBE against r²SCAN+rVV10": {"on_each_member's_sign": {"agree": 2, "disagree": 0}, "on_each_pair's_order": {"agree": 1, "disagree": 0}, "mean_difference": 0.31, "mean_absolute_difference_as_percent_of_the_mean_size": 16.2, "mean_absolute_difference_in_changes_between_members_as_percent_of_their_mean_size": 84.6}}}, {"quantity": "the energy of the change, with the film polarised upwards, in eV for each atom or OH added, removed or replaced, against the gases' molecules", "methods_and_checks": ["Each is a shorted, periodic stack at 0 K, relaxed in r²SCAN+rVV10 in VASP from one domain, with interfaces that the learned potential PET-MAD proposed. The other methods are single points on that structure. The electrodes are strained onto the film, by amounts and in cells that can differ between members. An alloy is one ordered arrangement. A stack with an electrode of pure Fe, Co or Ni has collinear spin, and any other has no spin, even if it's magnetic. These energies have no measured values to be checked against. Faces of nearly the same energy can have very different barriers, and the search can miss a lower one. Between HfO₂, Hf₀.₅Zr₀.₅O₂ and ZrO₂ on one electrode, beyond the usual shift between those films, 30% of the barriers differed by over 0.25 eV (14% of their mean), and the worst by 2.5 eV, which can reverse the change on switching. So such a difference may come from the face that was found, and not from the film or electrode."], "members": [{"member": "AlN", "note": "Its cell has 25 Å², with an electrode strained by up to 1%. It has doubts on the k-mesh.", "r²SCAN+rVV10": -0.96, "PBEsol": -0.91, "LDA": -1.31}, {"member": "Al₀.₆₇Sc₀.₃₃N", "note": "Its cell has 83 Å², with an electrode strained by up to 1%.", "r²SCAN+rVV10": -1.18, "PBEsol": -1.14, "LDA": -1.5, "RPBE": -0.54}]}, {"quantity": "the energy of the change, with the film polarised downwards, in eV for each atom or OH added, removed or replaced, against the gases' molecules", "methods_and_checks": ["Each is a shorted, periodic stack at 0 K, relaxed in r²SCAN+rVV10 in VASP from one domain, with interfaces that the learned potential PET-MAD proposed. The other methods are single points on that structure. The electrodes are strained onto the film, by amounts and in cells that can differ between members. An alloy is one ordered arrangement. A stack with an electrode of pure Fe, Co or Ni has collinear spin, and any other has no spin, even if it's magnetic. These energies have no measured values to be checked against. Faces of nearly the same energy can have very different barriers, and the search can miss a lower one. Between HfO₂, Hf₀.₅Zr₀.₅O₂ and ZrO₂ on one electrode, beyond the usual shift between those films, 30% of the barriers differed by over 0.25 eV (14% of their mean), and the worst by 2.5 eV, which can reverse the change on switching. So such a difference may come from the face that was found, and not from the film or electrode."], "members": [{"member": "AlN", "note": "Its cell has 25 Å², with an electrode strained by up to 1%. It has doubts on the k-mesh.", "r²SCAN+rVV10": 0.42, "PBEsol": 0.23, "LDA": -0.12, "RPBE": 0.82}, {"member": "Al₀.₆₇Sc₀.₃₃N", "note": "Its cell has 83 Å², with an electrode strained by up to 1%.", "r²SCAN+rVV10": 0.57, "PBEsol": 0.5, "LDA": 0.14, "RPBE": 1.05}], "agreement": {"margin": 0.05, "all methods": {"on_each_member's_sign": {"agree": 1, "disagree": 1}, "on_each_pair's_order": {"agree": 1, "disagree": 0}}, "PBEsol against r²SCAN+rVV10": {"on_each_member's_sign": {"agree": 2, "disagree": 0}, "on_each_pair's_order": {"agree": 1, "disagree": 0}, "mean_difference": -0.13, "mean_absolute_difference_as_percent_of_the_mean_size": 26.3, "mean_absolute_difference_in_changes_between_members_as_percent_of_their_mean_size": 80.0}, "LDA against r²SCAN+rVV10": {"on_each_member's_sign": {"agree": 1, "disagree": 1}, "on_each_pair's_order": {"agree": 1, "disagree": 0}, "mean_difference": -0.485, "mean_absolute_difference_as_percent_of_the_mean_size": 98.0, "mean_absolute_difference_in_changes_between_members_as_percent_of_their_mean_size": 73.3}, "RPBE against r²SCAN+rVV10": {"on_each_member's_sign": {"agree": 2, "disagree": 0}, "on_each_pair's_order": {"agree": 1, "disagree": 0}, "mean_difference": 0.44, "mean_absolute_difference_as_percent_of_the_mean_size": 88.9, "mean_absolute_difference_in_changes_between_members_as_percent_of_their_mean_size": 53.3}}}]}